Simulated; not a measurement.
{"series": "Scattering at Cu(110), with about 8 annealed adsorbed atoms on each nm²", "what_changes": "the element", "about": "These values are gathered from the members' own records, and the series may have further members that aren't given here. A pair of members is compared in the methods that have both. The methods disagree on it if two put it in opposite orders, each by more than any stated margin, and it's otherwise too close to tell if one is within that margin. Signs are counted likewise. A percentage is null where the mean size is within the margin. Agreement between methods doesn't show that they're right.", "quantities": [{"quantity": "drift_lost", "methods_and_checks": ["Plane-wave PAW DFT in the DFT code gave the probabilities with which the face reflects each Bloch state at the Fermi level of a half-infinite crystal into each other one. Boltzmann's equation then gave what that costs a current along the face, with the crystal's own band velocities and one mean free path for all states. Nothing is fitted. Structures were relaxed in r²SCAN (with rVV10 under a sheet), in cells about 1 nm wide, but for steps and ordered layers. A learned potential first relaxed any defects and roughness, and annealed or melted any cover that was laid at random, which may have ordered. All methods share those structures. Faces and their endings were chosen by their geometry, and not by their energies. drift_lost is 0 for a face that keeps every electron's velocity along it, and 1 for a diffuse one, and it passes 1 where electrons are turned back. One minus it is the specularity that gives a thick film the same resistivity under Fuchs' boundary condition on this crystal's own Fermi surface. That isn't the one that the free-electron formula would fit, nor the share that keeps its wavevector. The added resistivity times the thickness is for one such face on a film that is much thicker than the mean free path, and doesn't depend on that path. Both are means over the current's directions in the face, unless one is named. A point defect's cross-section is the rise in drift_lost over the flat bare face's, times the area for each defect. The atoms are frozen. Left out are roughness on scales beyond the cell, any conduction by surface states or by a covering layer itself, collisions while an electron lingers at the face, and a thin film's own quantised bands. This method missed its lab check. The main method differed from 14 measured rises in resistivity of thin single-crystal films, of 6 elemental metals, by a factor of 1.8 on average (all too low), with a guessed roughness or cover and the other face diffuse. In the one magnet it was over fourfold too low. It differed from 12 measured effects of covering or roughening a face by a factor of 2.0 on average, and on differences between one metal's covers did hardly better than predicting none. Nearly all of those measurements are from one laboratory. No compound has a firm check. Earlier calculations of scattering at faces missed too. For adsorbates in eight small cells, a cutoff of 570 eV, a thicker slab and a denser self-consistent mesh each moved drift_lost by at most 1.5%, four times the summed k-points by at most 3% (but one bare face's by 7%), and a deeper and finer relaxation by at most 6%. Cells 1.5 times as wide moved it by at most 3% for four rough faces and by +13% for an oxidised one, and raised four lone adsorbates' cross-sections by 0 to 23%. A smearing of 0.2 eV can itself change a face's reflections. Quantum wave packets, in tight-binding models fitted to DFT, were run on wide unrelaxed films 4 to 10 nm thick, with a lifetime of 15 fs. Their rise over the bulk's resistivity was the following multiple of this model's for the same finite film: 1.07 to 1.4 for rough Cu(111) and Cu(100), 1.4 to 1.6 for rough Rh(111), 1.6 to 2.4 for rough Mo(100), 0.8 to 0.9 for flat Cu(111), 1.2 to 1.3 for flat Rh(111), and 1.6 to 1.9 for flat Mo(100). On flat Cu(100) they gave a rise of 2 to 4%, where this model gives under 0.5%."], "members": [{"member": "flat and bare", "r²SCAN": 0.11, "PBEsol": 0.112, "LAK": 0.11}, {"member": "about 8 F atoms on each nm², laid at random and annealed", "r²SCAN": 0.365, "PBEsol": 0.359, "LAK": 0.375}, {"member": "about 8 H atoms on each nm², laid at random and annealed", "note": "The two samples have the same energy within 5 meV, and are probably one ordered structure, so their mean isn't one over disorder.", "r²SCAN": 1.0, "PBEsol": 0.983, "LAK": 0.992}, {"member": "about 8 N atoms on each nm², laid at random and annealed", "r²SCAN": 0.852, "PBEsol": 0.851, "LAK": 0.848}, {"member": "about 8 O atoms on each nm², laid at random and annealed", "note": "Its two samples' drift_lost differs by 0.12.", "r²SCAN": 0.423, "PBEsol": 0.425, "LAK": 0.426}], "agreement": {"margin": 0.02, "all methods": {"on_each_member's_sign": {"agree": 5, "disagree": 0}, "on_each_pair's_order": {"agree": 10, "disagree": 0}}, "PBEsol against r²SCAN": {"on_each_member's_sign": {"agree": 5, "disagree": 0}, "on_each_pair's_order": {"agree": 10, "disagree": 0}, "mean_difference": -0.004, "mean_absolute_difference_as_percent_of_the_mean_size": 1.0, "mean_absolute_difference_in_changes_between_members_as_percent_of_their_mean_size": 2.0}, "LAK against r²SCAN": {"on_each_member's_sign": {"agree": 5, "disagree": 0}, "on_each_pair's_order": {"agree": 10, "disagree": 0}, "mean_difference": 0.0002, "mean_absolute_difference_as_percent_of_the_mean_size": 0.9, "mean_absolute_difference_in_changes_between_members_as_percent_of_their_mean_size": 1.9}}}]}